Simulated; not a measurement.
{"subject": "A step of wet etching: the Si–N bond of SiF₃–N(SiH₃)₂, attacked in water by HCl, with 3 further water molecules", "context": "The cluster is a free molecule that stands for one site of silicon nitride, with no lattice to hold it. The etchant is met in hydrochloric acid and the SC-2 clean. Clusters and etchants are crossed systematically, so this needn't be a workable etch, and one step's rate isn't a film's etch rate.", "cluster_smiles": "F[Si:1](F)(F)[N:2]([SiH3])[SiH3]", "etchant_smiles": "[ClH:3]", "numbered_atoms": "1 is the centre, 2 leaves it, and 3 or an atom like it attacks. Protons on N, O, S and halogens are free to move, so the names are of the starting forms.", "total_charge": 0, "method": {"search": "A learned potential (OrbMol-v2), with a correction for the solvent that we fitted to DFT, searched at random for the complexes, intermediates and saddles, with protons passing directly or by way of the other molecules. It kept only paths on which the named etchant breaks the named bond, though a water may bind the centre too, and which leave the cluster's other bonds whole. So an attack by another of the molecules, on another bond or on a capping group may be faster. Most of that search ran on a quicker network that we taught to copy the potential, which then refined the lowest. All structures are closed shells, so no path by way of radicals, or of the solid's own electrons and holes, was searched.", "structures_and_vibrations": "B3LYP-D4 in PySCF, in a C-PCM continuum of water with SMD's radii (but at least 2 Å for metals), then converged the lowest candidates, followed each saddle downhill to both its ends by relaxations in short steps, and gave the vibrations, by differences of its forces. Its basis is def2-SVP on H to F, and def2-TZVP on heavier atoms without the main groups' f functions, with diffuse functions on N, chalcogens and halogens. Every structure, vibration and energy here is from DFT or beyond. ", "energies": "Final energies are single points by PySCF, in the def2-TZVPD basis with density fitting, in SMD's continuum of water at 25 °C, with SMD18's radii for Br and I and at least 2 Å for each metal. Elements past Kr have def2's scalar-relativistic core potentials, and there is no other relativity, no spin–orbit coupling and no counterpoise correction. The second continuum is C-PCM, with 1.2 times the van der Waals radii (1.32 Å for H, and at least 2.4 Å for metals) and no surface tensions. The values in a vacuum are on the same structures. There most ions with two or more negative charges don't bind their last electrons, which only the basis holds in. CCSD(T) is a composite estimate of its basis limit in a vacuum, with ωB97M-V's solvation energy added: Hartree–Fock in quadruple zeta, MP2's correlation extrapolated from triple and quadruple zeta (both by PySCF), and Psi4's DLPNO-CCSD(T) less its local MP2 in triple zeta, with its normal cut-offs, but for a tight one on pairs and looser ones on triples. The bases are jun-cc-pV(n+d)Z for H, B to F and Al to Cl, cc-pwCVnZ for the d block, and aug-cc-pwCVnZ less its highest diffuse shell for the heavier p block, with core potentials from Cu on. The d block's outer cores and the heavier p block's d shells are correlated, and other cores are frozen. On 14 small reactions of ours, the local approximation was 0.014 eV (0.6% of their mean size) from canonical CCSD(T) on average, and at most 0.04 eV (3%), and bound every complex a little too weakly.", "charges_and_bond_orders": "Charges, Wiberg's bond orders (both in intrinsic atomic orbitals) and frontier levels are ωB97M-V's in SMD. Atoms are numbered by their lines in that point's own structure, and angles are in degrees.", "free_energies": "A free energy adds to each method's energy the zero-point and thermal terms of a rigid rotor and harmonic oscillator, with Grimme's free-rotor entropy for soft modes, at 1 mol/L. Each state is the lowest arrangement that was found for it, with no symmetry number or entropy of conformers, so values are for one bond. Changes of conformer and of hydrogen bonds, the moves of protons away from an intermediate's centre or within the reactants' and products' complexes, and a metal's uptake of water are all taken to be fast.", "barriers_and_rates": "The barrier is the largest rise in free energy along the path, from the separate reactants, their complex, or any intermediate that is reached before that rise's top. B3LYP-D4, with estimated thermal terms, judges which minima off the path are so reached. But where such a minimum seemed deep enough to raise the barrier, and its way in lay within about 30 kJ/mol of that top, ωB97M-V at 25 °C settles it for all methods. Every method's barrier is along the path that is lowest by ωB97M-V, which needn't be its own lowest. Rates are Eyring's, with no tunnelling or recrossing. The continuum is that of pure water at 25 °C at every temperature, which is a rough stand-in for a hot or concentrated bath, and its own entropy is counted in the energy. Bringing molecules together costs a gas's entropy here, so a barrier from the separate reactants probably grows too fast with temperature, by roughly 15 kJ/mol in 100 K, and these rates give no reliable activation energy."}, "known_errors": "These calculations missed their check against measurements, in every method. On 31 measured rates of molecules in water, ωB97M-V's barriers are 13 kJ/mol (17%) off on average, which is over a hundredfold in rate. It orders 49 of 53 clearly different pairs of molecules' rates rightly, but its differences are about as far off as the measured ones are large. Against 19 etch rates of Si, Ge and their compounds, each taken as one site's barrier, it's 27 kJ/mol (30%) off, and orders only 16 of 21 clear pairs rightly, so it doesn't predict selectivities. Its 22 activation energies are 30 kJ/mol (51%) too low on average. No molecule tested an oxidation, fluoride's attack on Si, or any bond of Si or Ge but Si–O, and nothing tested HfO₂, ZrO₂, a low-k film or any III–V compound but AlN. For Si–N bonds, ωB97M-V's barriers are 38 kJ/mol (40%) too low on average against six etch rates of silicon nitride, and they wrongly make it faster than silica in dilute HF. In our own tests, three new searches in place of the one, with an earlier and less thorough way of following them up, moved 102 barriers by 4 kJ/mol (6%) on average, 13 of them by over 10, and by at most 26. Converging and vibrating the structures again in a triple-zeta basis on every atom moved 21 smaller cases' barriers by 1.2 kJ/mol (1.4%) on average, and by at most 4. The forces leave out the grid's response. Adding it, on a finer grid, moved 34 structures' free energies by 0.3 kJ/mol on average (0.4% of a typical barrier), and by at most 3.", "separate_reactants": {"about": "The zero of every level is the cluster alone at 1 mol/L, and the etchant together with its waters at 1 mol/L, each in the continuum. That leaves out the coming together of Cl⁻ and H₃O⁺ from a dilute bath, whose free energy is +22 kJ/mol by ωB97M-V at 1 mol/L, from three waters round each.", "cluster": {"centre": "Si2", "centre's_charge": 2.08, "centre's_neighbours": [{"atoms": "Si2–N5", "group": "N(Si)(Si), which leaves", "length_ang": 1.675, "bond_order": 0.83, "charge": -1.36, "hydrogen_bonds_accepted": 0}, {"atoms": "Si2–F1", "group": "F", "length_ang": 1.591, "bond_order": 0.66, "charge": -0.56, "hydrogen_bonds_accepted": 0, "angle_from_the_leaving_atom": 114}, {"atoms": "Si2–F3", "group": "F", "length_ang": 1.592, "bond_order": 0.65, "charge": -0.56, "hydrogen_bonds_accepted": 0, "angle_from_the_leaving_atom": 110}, {"atoms": "Si2–F4", "group": "F", "length_ang": 1.592, "bond_order": 0.66, "charge": -0.56, "hydrogen_bonds_accepted": 0, "angle_from_the_leaving_atom": 114}], "highest_filled_eV": -10.519, "lowest_empty_eV": 0.73}, "etchant_with_its_waters": {"molecules": "Cl⁻ + H₃O⁺ + 2 H₂O", "highest_filled_eV": -9.665}}, "mechanism": "associative: the centre takes a new group, and the bond breaks afterwards", "lowest_path_found": [{"point": "the reactants' complex", "molecules": "Si₃H₆NF₃ + Cl⁻ + H₃O⁺ + 2 H₂O", "free_energy_at_25_C_kJ_per_mol": {"ωB97M-V": 27.5, "PBE0-D3(BJ)": 31.1, "r²SCAN-D4": 28.0, "LC-ωPBE-D3(BJ)": 28.8, "CCSD(T)": 32.7, "ωB97M-V in C-PCM": 32.1}, "energy_without_thermal_terms_by_ωB97M-V_kJ_per_mol": -25.0, "centre": "Si2", "centre's_charge": 2.05, "centre's_neighbours": [{"atoms": "Si2–N5", "group": "N(Si)(Si), which leaves", "length_ang": 1.676, "bond_order": 0.83, "charge": -1.35, "hydrogen_bonds_accepted": 0}, {"atoms": "Si2–F1", "group": "F", "length_ang": 1.587, "bond_order": 0.66, "charge": -0.56, "hydrogen_bonds_accepted": 0, "angle_from_the_leaving_atom": 114}, {"atoms": "Si2–F3", "group": "F", "length_ang": 1.591, "bond_order": 0.65, "charge": -0.56, "hydrogen_bonds_accepted": 0, "angle_from_the_leaving_atom": 116}, {"atoms": "Si2–F4", "group": "F", "length_ang": 1.602, "bond_order": 0.64, "charge": -0.57, "hydrogen_bonds_accepted": 0, "angle_from_the_leaving_atom": 110}], "imaginary_modes_counted_as_real_per_cm": ["12i"]}, {"point": "saddle 1", "what": "Between the two ends of its descents, Si2–O10 forms.", "unstable_mode_per_cm": "87i", "that_mode_mostly_changes": ["Si2–O10"], "free_energy_at_25_C_kJ_per_mol": {"ωB97M-V": 46.5, "PBE0-D3(BJ)": 52.5, "r²SCAN-D4": 47.6, "LC-ωPBE-D3(BJ)": 48.9, "CCSD(T)": 52.9, "ωB97M-V in C-PCM": 53.0}, "energy_without_thermal_terms_by_ωB97M-V_kJ_per_mol": -14.1, "centre": "Si2", "centre's_charge": 2.0, "centre's_neighbours": [{"atoms": "Si2–N5", "group": "N(Si)(Si), which leaves", "length_ang": 1.697, "bond_order": 0.79, "charge": -1.35, "hydrogen_bonds_accepted": 0}, {"atoms": "Si2–F1", "group": "F", "length_ang": 1.608, "bond_order": 0.63, "charge": -0.57, "hydrogen_bonds_accepted": 0, "angle_from_the_leaving_atom": 120}, {"atoms": "Si2–F3", "group": "F", "length_ang": 1.642, "bond_order": 0.58, "charge": -0.6, "hydrogen_bonds_accepted": 0, "angle_from_the_leaving_atom": 100}, {"atoms": "Si2–F4", "group": "F", "length_ang": 1.605, "bond_order": 0.64, "charge": -0.57, "hydrogen_bonds_accepted": 0, "angle_from_the_leaving_atom": 120}, {"atoms": "Si2–O10", "group": "OH₂", "length_ang": 2.199, "bond_order": 0.24, "charge": -0.69, "hydrogen_bonds_accepted": 1, "angle_from_the_leaving_atom": 90}]}, {"point": "intermediate 1", "what": "an adduct", "molecules": "Si₃H₈NOF₃ + Cl⁻ + H₃O⁺ + H₂O", "free_energy_at_25_C_kJ_per_mol": {"ωB97M-V": 38.0, "PBE0-D3(BJ)": 42.8, "r²SCAN-D4": 38.4, "LC-ωPBE-D3(BJ)": 38.2, "CCSD(T)": 43.3, "ωB97M-V in C-PCM": 52.2}, "energy_without_thermal_terms_by_ωB97M-V_kJ_per_mol": -24.7, "centre": "Si2", "centre's_charge": 1.98, "centre's_neighbours": [{"atoms": "Si2–N5", "group": "N(Si)(Si), which leaves", "length_ang": 1.729, "bond_order": 0.75, "charge": -1.33, "hydrogen_bonds_accepted": 0}, {"atoms": "Si2–F1", "group": "F", "length_ang": 1.634, "bond_order": 0.61, "charge": -0.59, "hydrogen_bonds_accepted": 0, "angle_from_the_leaving_atom": 121}, {"atoms": "Si2–F3", "group": "F", "length_ang": 1.689, "bond_order": 0.51, "charge": -0.62, "hydrogen_bonds_accepted": 0, "angle_from_the_leaving_atom": 94}, {"atoms": "Si2–F4", "group": "F", "length_ang": 1.685, "bond_order": 0.51, "charge": -0.62, "hydrogen_bonds_accepted": 0, "angle_from_the_leaving_atom": 94}, {"atoms": "Si2–O10", "group": "OH₂", "length_ang": 1.753, "bond_order": 0.52, "charge": -0.69, "hydrogen_bonds_accepted": 0, "angle_from_the_leaving_atom": 122}]}, {"point": "saddle 2", "what": "Between the two ends of its descents, H18 moves from O10 to Cl8.", "unstable_mode_per_cm": "517i", "that_mode_mostly_changes": ["O10–H18", "Cl8–H18"], "free_energy_at_25_C_kJ_per_mol": {"ωB97M-V": 46.3, "PBE0-D3(BJ)": 49.5, "r²SCAN-D4": 42.4, "LC-ωPBE-D3(BJ)": 42.3, "CCSD(T)": 55.1, "ωB97M-V in C-PCM": 60.5}, "energy_without_thermal_terms_by_ωB97M-V_kJ_per_mol": 1.8, "centre": "Si2", "centre's_charge": 1.97, "centre's_neighbours": [{"atoms": "Si2–N5", "group": "N(Si)(Si), which leaves", "length_ang": 1.729, "bond_order": 0.75, "charge": -1.33, "hydrogen_bonds_accepted": 0}, {"atoms": "Si2–F1", "group": "F", "length_ang": 1.677, "bond_order": 0.52, "charge": -0.62, "hydrogen_bonds_accepted": 0, "angle_from_the_leaving_atom": 94}, {"atoms": "Si2–F3", "group": "F", "length_ang": 1.633, "bond_order": 0.61, "charge": -0.59, "hydrogen_bonds_accepted": 0, "angle_from_the_leaving_atom": 120}, {"atoms": "Si2–F4", "group": "F", "length_ang": 1.753, "bond_order": 0.44, "charge": -0.58, "hydrogen_bonds_accepted": 1, "angle_from_the_leaving_atom": 92}, {"atoms": "Si2–O10", "group": "OH", "length_ang": 1.712, "bond_order": 0.6, "charge": -0.76, "hydrogen_bonds_accepted": 1, "angle_from_the_leaving_atom": 123}], "other_changing_bonds": [{"atoms": "Cl8–H18", "length_ang": 1.524, "bond_order": 0.53}, {"atoms": "O10–H18", "length_ang": 1.248, "bond_order": 0.36}]}, {"point": "intermediate 2", "what": "an adduct", "molecules": "Si₃H₇NOF₃⁻ + Cl⁻ + 2 H₃O⁺", "free_energy_at_25_C_kJ_per_mol": {"ωB97M-V": 42.5, "PBE0-D3(BJ)": 44.8, "r²SCAN-D4": 40.2, "LC-ωPBE-D3(BJ)": 41.1, "CCSD(T)": 51.2, "ωB97M-V in C-PCM": 59.6}, "energy_without_thermal_terms_by_ωB97M-V_kJ_per_mol": -23.7, "centre": "Si2", "centre's_charge": 1.96, "centre's_neighbours": [{"atoms": "Si2–N5", "group": "N(Si)(Si), which leaves", "length_ang": 1.731, "bond_order": 0.74, "charge": -1.34, "hydrogen_bonds_accepted": 0}, {"atoms": "Si2–F1", "group": "F", "length_ang": 1.759, "bond_order": 0.43, "charge": -0.57, "hydrogen_bonds_accepted": 1, "angle_from_the_leaving_atom": 91}, {"atoms": "Si2–F3", "group": "F", "length_ang": 1.635, "bond_order": 0.61, "charge": -0.59, "hydrogen_bonds_accepted": 0, "angle_from_the_leaving_atom": 121}, {"atoms": "Si2–F4", "group": "F", "length_ang": 1.694, "bond_order": 0.51, "charge": -0.62, "hydrogen_bonds_accepted": 0, "angle_from_the_leaving_atom": 94}, {"atoms": "Si2–O10", "group": "OH", "length_ang": 1.693, "bond_order": 0.64, "charge": -0.83, "hydrogen_bonds_accepted": 1, "angle_from_the_leaving_atom": 122}]}, {"point": "saddle 3", "what": "Between the two ends of its descents, H23 moves from Cl8 to N5.", "unstable_mode_per_cm": "670i", "that_mode_mostly_changes": ["N5–H23", "Cl8–H23"], "free_energy_at_25_C_kJ_per_mol": {"ωB97M-V": 53.8, "PBE0-D3(BJ)": 53.5, "r²SCAN-D4": 45.2, "LC-ωPBE-D3(BJ)": 47.6, "CCSD(T)": 60.5, "ωB97M-V in C-PCM": 65.4}, "energy_without_thermal_terms_by_ωB97M-V_kJ_per_mol": 1.3, "centre": "Si2", "centre's_charge": 1.97, "centre's_neighbours": [{"atoms": "Si2–N5", "group": "N(Si)(Si), which leaves", "length_ang": 1.791, "bond_order": 0.63, "charge": -1.25, "hydrogen_bonds_accepted": 1}, {"atoms": "Si2–F1", "group": "F", "length_ang": 1.697, "bond_order": 0.51, "charge": -0.62, "hydrogen_bonds_accepted": 0, "angle_from_the_leaving_atom": 92}, {"atoms": "Si2–F3", "group": "F", "length_ang": 1.709, "bond_order": 0.48, "charge": -0.61, "hydrogen_bonds_accepted": 1, "angle_from_the_leaving_atom": 90}, {"atoms": "Si2–F4", "group": "F", "length_ang": 1.63, "bond_order": 0.62, "charge": -0.59, "hydrogen_bonds_accepted": 0, "angle_from_the_leaving_atom": 118}, {"atoms": "Si2–O9", "group": "OH", "length_ang": 1.68, "bond_order": 0.67, "charge": -0.83, "hydrogen_bonds_accepted": 1, "angle_from_the_leaving_atom": 122}], "other_changing_bonds": [{"atoms": "N5–H23", "length_ang": 1.44, "bond_order": 0.3}, {"atoms": "Cl8–H23", "length_ang": 1.478, "bond_order": 0.59}]}, {"point": "intermediate 3", "what": "an adduct", "molecules": "Si₃H₈NOF₃ + Cl⁻ + H₃O⁺ + H₂O", "free_energy_at_25_C_kJ_per_mol": {"ωB97M-V": 14.8, "PBE0-D3(BJ)": 18.2, "r²SCAN-D4": 14.0, "LC-ωPBE-D3(BJ)": 12.8, "CCSD(T)": 19.3, "ωB97M-V in C-PCM": 20.9}, "energy_without_thermal_terms_by_ωB97M-V_kJ_per_mol": -49.5, "centre": "Si2", "centre's_charge": 2.01, "centre's_neighbours": [{"atoms": "Si2–N5", "group": "NH(Si)(Si), which leaves", "length_ang": 2.021, "bond_order": 0.42, "charge": -1.1, "hydrogen_bonds_accepted": 0}, {"atoms": "Si2–F1", "group": "F", "length_ang": 1.657, "bond_order": 0.57, "charge": -0.62, "hydrogen_bonds_accepted": 0, "angle_from_the_leaving_atom": 176}, {"atoms": "Si2–F3", "group": "F", "length_ang": 1.627, "bond_order": 0.59, "charge": -0.58, "hydrogen_bonds_accepted": 0, "angle_from_the_leaving_atom": 86}, {"atoms": "Si2–F4", "group": "F", "length_ang": 1.627, "bond_order": 0.59, "charge": -0.58, "hydrogen_bonds_accepted": 0, "angle_from_the_leaving_atom": 87}, {"atoms": "Si2–O9", "group": "OH", "length_ang": 1.644, "bond_order": 0.72, "charge": -0.86, "hydrogen_bonds_accepted": 1, "angle_from_the_leaving_atom": 91}], "imaginary_modes_counted_as_real_per_cm": ["14i"]}, {"point": "saddle 4", "what": "Between the two ends of its descents, Si2–Cl8 forms and H23 moves from O9 to O11.", "unstable_mode_per_cm": "52i", "that_mode_mostly_changes": ["Si2–Cl8"], "free_energy_at_25_C_kJ_per_mol": {"ωB97M-V": 49.0, "PBE0-D3(BJ)": 57.7, "r²SCAN-D4": 51.9, "LC-ωPBE-D3(BJ)": 47.9, "CCSD(T)": 62.3, "ωB97M-V in C-PCM": 58.7}, "energy_without_thermal_terms_by_ωB97M-V_kJ_per_mol": -18.8, "centre": "Si2", "centre's_charge": 1.96, "centre's_neighbours": [{"atoms": "Si2–N5", "group": "NH(Si)(Si), which leaves", "length_ang": 1.952, "bond_order": 0.46, "charge": -1.08, "hydrogen_bonds_accepted": 0}, {"atoms": "Si2–F1", "group": "F", "length_ang": 1.648, "bond_order": 0.57, "charge": -0.58, "hydrogen_bonds_accepted": 0, "angle_from_the_leaving_atom": 87}, {"atoms": "Si2–F3", "group": "F", "length_ang": 1.661, "bond_order": 0.57, "charge": -0.61, "hydrogen_bonds_accepted": 0, "angle_from_the_leaving_atom": 169}, {"atoms": "Si2–F4", "group": "F", "length_ang": 1.633, "bond_order": 0.57, "charge": -0.6, "hydrogen_bonds_accepted": 0, "angle_from_the_leaving_atom": 93}, {"atoms": "Si2–Cl8", "group": "Cl", "length_ang": 3.137, "bond_order": 0.13, "charge": -0.77, "hydrogen_bonds_accepted": 1, "angle_from_the_leaving_atom": 79}, {"atoms": "Si2–O10", "group": "OH", "length_ang": 1.689, "bond_order": 0.66, "charge": -0.85, "hydrogen_bonds_accepted": 1, "angle_from_the_leaving_atom": 87}], "other_changing_bonds": [{"atoms": "O9–H23", "length_ang": 1.352, "bond_order": 0.3}, {"atoms": "O11–H23", "length_ang": 1.1, "bond_order": 0.53}]}, {"point": "intermediate 4", "what": "an adduct", "molecules": "Si₃H₈NOClF₃⁻ + H₃O⁺ + H₂O", "free_energy_at_25_C_kJ_per_mol": {"ωB97M-V": 33.0, "PBE0-D3(BJ)": 42.2, "r²SCAN-D4": 38.1, "LC-ωPBE-D3(BJ)": 28.3, "CCSD(T)": 46.8, "ωB97M-V in C-PCM": 42.2}, "energy_without_thermal_terms_by_ωB97M-V_kJ_per_mol": -35.5, "centre": "Si2", "centre's_charge": 1.82, "centre's_neighbours": [{"atoms": "Si2–N5", "group": "NH(Si)(Si), which leaves", "length_ang": 2.01, "bond_order": 0.41, "charge": -1.09, "hydrogen_bonds_accepted": 0}, {"atoms": "Si2–F1", "group": "F", "length_ang": 1.671, "bond_order": 0.55, "charge": -0.63, "hydrogen_bonds_accepted": 0, "angle_from_the_leaving_atom": 179}, {"atoms": "Si2–F3", "group": "F", "length_ang": 1.674, "bond_order": 0.53, "charge": -0.62, "hydrogen_bonds_accepted": 0, "angle_from_the_leaving_atom": 87}, {"atoms": "Si2–F4", "group": "F", "length_ang": 1.7, "bond_order": 0.48, "charge": -0.6, "hydrogen_bonds_accepted": 1, "angle_from_the_leaving_atom": 87}, {"atoms": "Si2–Cl8", "group": "Cl", "length_ang": 2.292, "bond_order": 0.58, "charge": -0.55, "hydrogen_bonds_accepted": 0, "angle_from_the_leaving_atom": 88}, {"atoms": "Si2–O9", "group": "OH", "length_ang": 1.763, "bond_order": 0.53, "charge": -0.81, "hydrogen_bonds_accepted": 1, "angle_from_the_leaving_atom": 88}]}, {"point": "saddle 5", "what": "Between the two ends of its descents, Si2–N5 breaks.", "unstable_mode_per_cm": "80i", "that_mode_mostly_changes": ["Si2–N5"], "free_energy_at_25_C_kJ_per_mol": {"ωB97M-V": 42.5, "PBE0-D3(BJ)": 52.2, "r²SCAN-D4": 46.3, "LC-ωPBE-D3(BJ)": 43.1, "CCSD(T)": 55.5, "ωB97M-V in C-PCM": 56.1}, "energy_without_thermal_terms_by_ωB97M-V_kJ_per_mol": -21.8, "centre": "Si2", "centre's_charge": 1.86, "centre's_neighbours": [{"atoms": "Si2–N5", "group": "NH(Si)(Si), which leaves", "length_ang": 2.692, "bond_order": 0.12, "charge": -1.15, "hydrogen_bonds_accepted": 0}, {"atoms": "Si2–F1", "group": "F", "length_ang": 1.648, "bond_order": 0.57, "charge": -0.6, "hydrogen_bonds_accepted": 0, "angle_from_the_leaving_atom": 76}, {"atoms": "Si2–F3", "group": "F", "length_ang": 1.635, "bond_order": 0.58, "charge": -0.61, "hydrogen_bonds_accepted": 0, "angle_from_the_leaving_atom": 175}, {"atoms": "Si2–F4", "group": "F", "length_ang": 1.674, "bond_order": 0.52, "charge": -0.59, "hydrogen_bonds_accepted": 1, "angle_from_the_leaving_atom": 81}, {"atoms": "Si2–Cl8", "group": "Cl", "length_ang": 2.24, "bond_order": 0.64, "charge": -0.51, "hydrogen_bonds_accepted": 0, "angle_from_the_leaving_atom": 85}, {"atoms": "Si2–O9", "group": "OH", "length_ang": 1.705, "bond_order": 0.62, "charge": -0.83, "hydrogen_bonds_accepted": 1, "angle_from_the_leaving_atom": 82}]}, {"point": "the products' complex", "molecules": "SiHOClF₃⁻ + Si₂H₈N⁺ + 2 H₂O", "free_energy_at_25_C_kJ_per_mol": {"ωB97M-V": 4.5, "PBE0-D3(BJ)": 11.3, "r²SCAN-D4": 12.1, "LC-ωPBE-D3(BJ)": 3.7, "CCSD(T)": 6.4, "ωB97M-V in C-PCM": 2.5}, "energy_without_thermal_terms_by_ωB97M-V_kJ_per_mol": -49.8, "centre": "Si2", "centre's_charge": 1.93, "centre's_neighbours": [{"atoms": "Si2–N5", "group": "NH₂(Si)(Si), which leaves", "length_ang": 3.979, "bond_order": 0, "charge": -0.96, "hydrogen_bonds_accepted": 0}, {"atoms": "Si2–F1", "group": "F", "length_ang": 1.623, "bond_order": 0.6, "charge": -0.59, "hydrogen_bonds_accepted": 0}, {"atoms": "Si2–F3", "group": "F", "length_ang": 1.624, "bond_order": 0.6, "charge": -0.59, "hydrogen_bonds_accepted": 0}, {"atoms": "Si2–F4", "group": "F", "length_ang": 1.675, "bond_order": 0.54, "charge": -0.64, "hydrogen_bonds_accepted": 0}, {"atoms": "Si2–Cl8", "group": "Cl", "length_ang": 2.331, "bond_order": 0.55, "charge": -0.56, "hydrogen_bonds_accepted": 0}, {"atoms": "Si2–O9", "group": "OH", "length_ang": 1.637, "bond_order": 0.73, "charge": -0.9, "hydrogen_bonds_accepted": 1}]}], "barrier": {"at_25_C_kJ_per_mol": {"ωB97M-V": 53.8, "PBE0-D3(BJ)": 57.7, "r²SCAN-D4": 51.9, "LC-ωPBE-D3(BJ)": 48.9, "CCSD(T)": 62.3, "ωB97M-V in C-PCM": 65.4}, "range_over_the_methods_kJ_per_mol": 16.5, "that_range_as_percent_of_ωB97M-V's_barrier": 31, "by_ωB97M-V_it_runs": "from the separate reactants to saddle 3", "its_parts_by_ωB97M-V_kJ_per_mol": {"energy_in_a_vacuum": 26.1, "the_continuum": -24.8, "zero_point_energy": -3.2, "thermal_enthalpy": -0.6, "minus_T_times_entropy": 56.4}, "the_same_rise_by_the_structures'_B3LYP-D4_kJ_per_mol": 52.2}, "rates": [{"celsius": 25, "barrier_by_ωB97M-V_kJ_per_mol": 53.8, "log10_of_the_rate_per_second_with_1_mol_per_L_of_etchant_with_its_parts_together": {"ωB97M-V": 3.4, "PBE0-D3(BJ)": 2.7, "r²SCAN-D4": 3.7, "LC-ωPBE-D3(BJ)": 4.2, "CCSD(T)": 1.9, "ωB97M-V in C-PCM": 1.3}}, {"celsius": 80, "barrier_by_ωB97M-V_kJ_per_mol": 64.6, "log10_of_the_rate_per_second_with_1_mol_per_L_of_etchant_with_its_parts_together": {"ωB97M-V": 3.3, "PBE0-D3(BJ)": 2.7, "r²SCAN-D4": 3.5, "LC-ωPBE-D3(BJ)": 4.1, "CCSD(T)": 2.0, "ωB97M-V in C-PCM": 1.6}}], "another_path": {"mechanism": "associative: the centre takes a new group, and the bond breaks afterwards", "points": ["the reactants' complex", "saddle 1", "intermediate 1", "saddle 2", "intermediate 2", "saddle 3", "intermediate 3", {"point": "saddle 6", "what": "Between the two ends of its descents, Si2–Cl8 forms and H22 moves from O9 to O10.", "unstable_mode_per_cm": "38i", "that_mode_mostly_changes": ["Si2–Cl8"], "free_energy_at_25_C_kJ_per_mol": {"ωB97M-V": 40.2, "PBE0-D3(BJ)": 48.1, "r²SCAN-D4": 41.6, "LC-ωPBE-D3(BJ)": 40.6, "CCSD(T)": 50.1, "ωB97M-V in C-PCM": 44.2}, "energy_without_thermal_terms_by_ωB97M-V_kJ_per_mol": -25.4, "centre": "Si2", "centre's_charge": 1.96, "centre's_neighbours": [{"atoms": "Si2–N5", "group": "NH(Si)(Si), which leaves", "length_ang": 1.922, "bond_order": 0.5, "charge": -1.09, "hydrogen_bonds_accepted": 0}, {"atoms": "Si2–F1", "group": "F", "length_ang": 1.669, "bond_order": 0.54, "charge": -0.6, "hydrogen_bonds_accepted": 0, "angle_from_the_leaving_atom": 87}, {"atoms": "Si2–F3", "group": "F", "length_ang": 1.626, "bond_order": 0.59, "charge": -0.59, "hydrogen_bonds_accepted": 0, "angle_from_the_leaving_atom": 98}, {"atoms": "Si2–F4", "group": "F", "length_ang": 1.651, "bond_order": 0.55, "charge": -0.61, "hydrogen_bonds_accepted": 0, "angle_from_the_leaving_atom": 87}, {"atoms": "Si2–Cl8", "group": "Cl", "length_ang": 3.218, "bond_order": 0.1, "charge": -0.76, "hydrogen_bonds_accepted": 2, "angle_from_the_leaving_atom": 69}, {"atoms": "Si2–O10", "group": "OH", "length_ang": 1.693, "bond_order": 0.67, "charge": -0.83, "hydrogen_bonds_accepted": 1, "angle_from_the_leaving_atom": 156}], "other_changing_bonds": [{"atoms": "O9–H22", "length_ang": 1.039, "bond_order": 0.62}, {"atoms": "O10–H22", "length_ang": 1.485, "bond_order": 0.2}]}, {"point": "intermediate 5", "what": "an adduct", "molecules": "Si₃H₉NOClF₃ + 2 H₂O", "free_energy_at_25_C_kJ_per_mol": {"ωB97M-V": 13.0, "PBE0-D3(BJ)": 27.4, "r²SCAN-D4": 23.6, "LC-ωPBE-D3(BJ)": 9.0, "CCSD(T)": 23.9, "ωB97M-V in C-PCM": 16.8}, "energy_without_thermal_terms_by_ωB97M-V_kJ_per_mol": -49.1, "centre": "Si2", "centre's_charge": 1.81, "centre's_neighbours": [{"atoms": "Si2–N5", "group": "NH(Si)(Si), which leaves", "length_ang": 2.0, "bond_order": 0.41, "charge": -1.09, "hydrogen_bonds_accepted": 0}, {"atoms": "Si2–F1", "group": "F", "length_ang": 1.678, "bond_order": 0.51, "charge": -0.61, "hydrogen_bonds_accepted": 0, "angle_from_the_leaving_atom": 88}, {"atoms": "Si2–F3", "group": "F", "length_ang": 1.669, "bond_order": 0.53, "charge": -0.63, "hydrogen_bonds_accepted": 0, "angle_from_the_leaving_atom": 88}, {"atoms": "Si2–F4", "group": "F", "length_ang": 1.67, "bond_order": 0.54, "charge": -0.62, "hydrogen_bonds_accepted": 0, "angle_from_the_leaving_atom": 88}, {"atoms": "Si2–Cl8", "group": "Cl", "length_ang": 2.233, "bond_order": 0.66, "charge": -0.52, "hydrogen_bonds_accepted": 0, "angle_from_the_leaving_atom": 179}, {"atoms": "Si2–O10", "group": "OH₂", "length_ang": 1.824, "bond_order": 0.44, "charge": -0.71, "hydrogen_bonds_accepted": 0, "angle_from_the_leaving_atom": 87}]}, {"point": "saddle 7", "what": "Between the two ends of its descents, Si2–N5 breaks and H20 moves from O9 to O10.", "unstable_mode_per_cm": "72i", "that_mode_mostly_changes": ["Si2–N5"], "free_energy_at_25_C_kJ_per_mol": {"ωB97M-V": 46.7, "PBE0-D3(BJ)": 56.4, "r²SCAN-D4": 49.7, "LC-ωPBE-D3(BJ)": 45.9, "CCSD(T)": 60.1, "ωB97M-V in C-PCM": 62.6}, "energy_without_thermal_terms_by_ωB97M-V_kJ_per_mol": -18.7, "centre": "Si2", "centre's_charge": 1.86, "centre's_neighbours": [{"atoms": "Si2–N5", "group": "NH(Si)(Si), which leaves", "length_ang": 2.727, "bond_order": 0.11, "charge": -1.15, "hydrogen_bonds_accepted": 0}, {"atoms": "Si2–F1", "group": "F", "length_ang": 1.664, "bond_order": 0.53, "charge": -0.6, "hydrogen_bonds_accepted": 1, "angle_from_the_leaving_atom": 80}, {"atoms": "Si2–F3", "group": "F", "length_ang": 1.635, "bond_order": 0.58, "charge": -0.61, "hydrogen_bonds_accepted": 0, "angle_from_the_leaving_atom": 178}, {"atoms": "Si2–F4", "group": "F", "length_ang": 1.66, "bond_order": 0.55, "charge": -0.61, "hydrogen_bonds_accepted": 0, "angle_from_the_leaving_atom": 83}, {"atoms": "Si2–Cl8", "group": "Cl", "length_ang": 2.202, "bond_order": 0.69, "charge": -0.46, "hydrogen_bonds_accepted": 0, "angle_from_the_leaving_atom": 84}, {"atoms": "Si2–O9", "group": "OH", "length_ang": 1.725, "bond_order": 0.6, "charge": -0.83, "hydrogen_bonds_accepted": 1, "angle_from_the_leaving_atom": 79}], "other_changing_bonds": [{"atoms": "O9–H20", "length_ang": 1.409, "bond_order": 0.25}, {"atoms": "O10–H20", "length_ang": 1.07, "bond_order": 0.58}]}, "the products' complex"], "barrier_at_25_C_kJ_per_mol": {"ωB97M-V": 53.8, "PBE0-D3(BJ)": 56.4, "r²SCAN-D4": 49.7, "LC-ωPBE-D3(BJ)": 48.9, "CCSD(T)": 60.5, "ωB97M-V in C-PCM": 65.4}}, "other_minima": [{"point": "intermediate 6", "what": "an adduct", "molecules": "Si₃H₁₁NO₂F₃⁺ + Cl⁻ + H₂O", "free_energy_at_25_C_kJ_per_mol": {"ωB97M-V": 2.7, "PBE0-D3(BJ)": 14.5, "r²SCAN-D4": 6.1, "LC-ωPBE-D3(BJ)": 1.2, "CCSD(T)": 12.1, "ωB97M-V in C-PCM": 4.0}, "energy_without_thermal_terms_by_ωB97M-V_kJ_per_mol": -69.2, "centre": "Si2", "centre's_charge": 1.94, "centre's_neighbours": [{"atoms": "Si2–N5", "group": "NH(Si)(Si), which leaves", "length_ang": 1.949, "bond_order": 0.47, "charge": -1.08, "hydrogen_bonds_accepted": 0}, {"atoms": "Si2–F1", "group": "F", "length_ang": 1.665, "bond_order": 0.54, "charge": -0.61, "hydrogen_bonds_accepted": 0, "angle_from_the_leaving_atom": 90}, {"atoms": "Si2–F3", "group": "F", "length_ang": 1.652, "bond_order": 0.54, "charge": -0.62, "hydrogen_bonds_accepted": 0, "angle_from_the_leaving_atom": 91}, {"atoms": "Si2–F4", "group": "F", "length_ang": 1.67, "bond_order": 0.52, "charge": -0.61, "hydrogen_bonds_accepted": 0, "angle_from_the_leaving_atom": 91}, {"atoms": "Si2–O9", "group": "OH₂", "length_ang": 1.866, "bond_order": 0.42, "charge": -0.69, "hydrogen_bonds_accepted": 0, "angle_from_the_leaving_atom": 87}, {"atoms": "Si2–O11", "group": "OH₂", "length_ang": 1.821, "bond_order": 0.47, "charge": -0.69, "hydrogen_bonds_accepted": 0, "angle_from_the_leaving_atom": 178}]}], "net_reaction": {"about": "That bond's reaction with the neutral reagent, between separate molecules in the continuum with no explicit water, each at 1 mol/L but for water, which is pure. Against eight measured equilibria, ωB97M-V's net reactions are 28 kJ/mol (109%) too favourable for the four in which HF replaces a borate's OH, and 6 (47%) off on average for the rest.", "smiles": "Cl + F[Si](F)(F)N([SiH3])[SiH3] >> F[Si](F)(F)Cl + [SiH3]N[SiH3]", "free_energy_at_25_C_kJ_per_mol": {"ωB97M-V": -6.5, "PBE0-D3(BJ)": -8.5, "r²SCAN-D4": -10.4, "LC-ωPBE-D3(BJ)": -3.0, "CCSD(T)": -6.7, "ωB97M-V in C-PCM": -5.1}, "energy_without_thermal_terms_by_ωB97M-V_kJ_per_mol": -0.8}, "other_saddles_or_held_points": {"about": "These are the structures' own B3LYP-D4 energies, with no thermal terms, above the reactants' complex. None is on the paths above.", "list": [{"between": ["intermediate 6", "intermediate 3"], "is_a_saddle": true, "energy_kJ_per_mol": 5.7, "changing_bonds_ang": ["Si–O 2.91", "O–H 1.04", "O–H 1.50"]}, {"between": ["intermediate 3", "an adduct"], "is_a_saddle": true, "energy_kJ_per_mol": 15.3, "changing_bonds_ang": ["Si–O 2.98"]}, {"between": ["the reactants' complex", "intermediate 2"], "is_a_saddle": true, "energy_kJ_per_mol": 22.7, "changing_bonds_ang": ["Si–O 1.89", "O–H 1.21", "O–H 1.21"]}]}, "starts_in_the_search": 9915, "series": ["Si–N(SiH₃)₂, with NH₂ or F on the centre, in which what changes is the number of F groups on the centre", "SiF₃ bound to N, in which what changes is the group that leaves", "SiF₃ bound to SiH₃ through a bridge, in which what changes is the bridge", "SiF₃–N(SiH₃)₂ with each etchant"], "structures_ang": {"the separate cluster": ["F -1.927 -1.935 0.408", "Si -1.650 -0.385 0.175", "F -2.467 0.034 -1.125", "F -2.358 0.335 1.406", "N -0.030 0.000 -0.006", "Si 1.137 -0.373 1.275", "Si 0.601 0.782 -1.466", "H 1.771 0.876 1.752", "H 2.174 -1.291 0.753", "H 0.373 -1.018 2.368", "H 2.046 0.982 -1.212", "H 0.401 -0.089 -2.646", "H -0.073 2.082 -1.682"], "the reactants' complex": ["F -1.642 0.240 -2.550", "Si -0.677 1.029 -1.568", "F -1.403 1.140 -0.157", "F -0.701 2.545 -2.087", "N 0.898 0.454 -1.539", "Si 2.175 1.429 -0.790", "Si 1.454 -1.068 -2.251", "Cl -1.173 -2.221 -0.207", "O -2.997 -0.854 1.862", "O 0.722 -0.690 1.679", "O -1.114 0.322 3.035", "H 3.153 0.500 -0.180", "H 2.859 2.257 -1.811", "H 1.554 2.305 0.228", "H 1.863 -2.027 -1.205", "H 2.659 -0.727 -3.052", "H 0.412 -1.624 -3.133", "H -3.624 -0.256 1.423", "H -2.499 -1.305 1.126", "H -1.959 -0.104 2.573", "H 0.203 -1.239 1.030", "H 1.261 -1.321 2.183", "H -1.142 1.284 2.888", "H -0.284 -0.069 2.503"], "saddle 1": ["F -0.027 -1.684 -0.319", "Si 0.535 -0.549 -1.309", "F 1.507 -1.562 -2.161", "F -0.430 -0.152 -2.529", "N 1.678 0.571 -0.746", "Si 3.310 -0.001 -0.404", "Si 1.408 2.299 -0.608", "Cl -0.800 0.531 2.783", "O -2.588 -1.749 2.312", "O -1.045 0.545 -0.241", "O -3.120 -1.364 -0.078", "H 3.247 -1.364 0.169", "H 3.893 0.931 0.591", "H 4.165 -0.006 -1.615", "H 2.686 2.968 -0.948", "H 1.010 2.696 0.762", "H 0.362 2.718 -1.568", "H -0.962 0.632 0.753", "H -4.006 -0.986 -0.199", "H -1.939 -0.983 2.537", "H -1.440 1.367 -0.577", "H -2.100 -2.587 2.411", "H -2.858 -1.628 1.277", "H -2.485 -0.643 -0.293"], "intermediate 1": ["F -1.838 1.430 -1.962", "Si -1.147 0.473 -0.832", "F -0.807 1.829 0.115", "F -1.235 -0.846 -1.878", "N -2.097 -0.289 0.394", "Si -2.439 0.578 1.878", "Si -2.680 -1.922 0.136", "Cl 2.291 -1.869 -2.071", "O 2.485 1.600 0.289", "O 0.593 0.272 -0.928", "O 4.153 -0.135 -0.624", "H -3.122 1.870 1.627", "H -1.221 0.825 2.687", "H -3.353 -0.263 2.689", "H -3.426 -2.327 1.352", "H -3.609 -2.019 -1.015", "H -1.573 -2.890 -0.052", "H 1.248 0.854 -0.426", "H 3.554 0.588 -0.208", "H 2.404 1.649 1.257", "H 1.071 -0.503 -1.377", "H 2.629 2.513 -0.015", "H 4.585 -0.628 0.101", "H 3.535 -0.793 -1.136"], "saddle 2": ["F 0.052 1.358 2.448", "Si 0.461 0.585 1.017", "F 0.522 -0.861 1.774", "F 1.082 -0.211 -0.417", "N -0.976 1.069 0.187", "Si -2.053 2.213 0.966", "Si -1.355 0.418 -1.394", "Cl 2.766 3.624 2.561", "O -0.296 -3.858 -1.586", "O 1.906 1.504 0.998", "O 1.720 -2.680 -0.751", "H -1.349 3.456 1.361", "H -3.098 2.583 -0.020", "H -2.735 1.643 2.154", "H -1.332 -1.064 -1.398", "H -2.735 0.843 -1.735", "H -0.451 0.917 -2.458", "H 2.261 2.453 1.727", "H 0.849 -3.189 -1.113", "H -1.046 -3.238 -1.596", "H 2.529 1.366 0.265", "H -0.184 -4.141 -2.510", "H 1.978 -3.072 0.104", "H 1.485 -1.719 -0.585"], "intermediate 2": ["F 0.956 0.305 0.419", "Si -0.694 0.210 1.019", "F -0.153 0.881 2.408", "F -2.284 0.261 1.600", "N -0.696 -1.509 0.810", "Si -1.987 -2.453 1.521", "Si 0.542 -2.281 -0.157", "Cl 2.115 3.348 -2.455", "O -0.026 1.292 -2.492", "O -1.090 1.269 -0.241", "O 2.527 2.274 0.215", "H -3.282 -2.293 0.813", "H -1.598 -3.883 1.429", "H -2.178 -2.133 2.955", "H 0.701 -1.619 -1.476", "H 0.103 -3.676 -0.410", "H 1.862 -2.340 0.517", "H -2.026 1.519 -0.293", "H 0.719 1.989 -2.508", "H 0.386 0.417 -2.631", "H 1.885 1.496 0.320", "H -0.472 1.289 -1.529", "H 2.302 2.944 0.890", "H 2.387 2.696 -0.725"], "saddle 3": ["F 1.853 -1.170 1.617", "Si 0.355 -0.997 0.837", "F -1.153 -0.861 0.044", "F -0.316 -2.034 1.899", "N 0.305 0.755 1.208", "Si -0.362 1.779 -0.103", "Si 1.663 1.451 2.145", "Cl -1.767 1.025 3.243", "O 1.011 -1.580 -0.596", "O 0.085 -1.534 -2.956", "O -2.294 -0.940 -2.449", "H -1.829 1.887 0.019", "H 0.023 1.236 -1.421", "H 0.248 3.119 0.061", "H 1.792 0.757 3.441", "H 1.295 2.863 2.401", "H 2.923 1.418 1.373", "H 0.513 -0.812 -3.452", "H 1.953 -1.808 -0.560", "H 0.489 -1.548 -2.002", "H -2.928 -1.655 -2.624", "H -0.934 -1.292 -2.838", "H -0.741 0.854 2.193", "H -2.183 -0.912 -1.477"], "intermediate 3": ["F 2.976 0.169 -0.015", "Si 1.483 -0.276 0.548", "F 1.899 -1.849 0.571", "F 1.677 0.565 1.927", "N -0.282 -0.895 1.314", "Si -0.260 -1.085 3.122", "Si -0.963 -2.360 0.478", "Cl -2.260 0.827 -0.670", "O 0.711 0.406 -0.733", "O -1.096 2.684 -2.911", "O 1.286 2.029 -2.609", "H 1.011 -1.734 3.491", "H -0.433 0.244 3.732", "H -1.401 -1.966 3.463", "H -0.368 -3.530 1.155", "H -2.425 -2.342 0.671", "H -0.597 -2.308 -0.949", "H -0.955 -0.132 1.106", "H -0.283 0.505 -0.755", "H 1.203 1.365 -1.832", "H -1.450 2.417 -3.775", "H -1.567 2.121 -2.244", "H 1.809 2.791 -2.299", "H 0.284 2.354 -2.790"], "saddle 4": ["F 0.054 2.777 -0.462", "Si -0.267 1.392 -1.295", "F 0.318 2.098 -2.679", "F -1.862 1.572 -1.594", "N -0.589 0.545 0.434", "Si -2.029 -0.583 0.487", "Si -0.646 1.700 1.851", "Cl 2.662 1.068 -0.221", "O 2.420 -1.767 0.763", "O 0.129 -0.145 -1.874", "O 0.666 -2.421 -0.816", "H -3.169 0.257 0.902", "H -1.717 -1.601 1.510", "H -2.245 -1.193 -0.833", "H -1.067 0.846 2.989", "H -1.690 2.702 1.583", "H 0.689 2.257 2.106", "H 0.259 -0.024 0.586", "H 2.086 -1.755 1.676", "H 2.575 -0.807 0.511", "H 0.452 -1.545 -1.298", "H 0.508 -0.133 -2.766", "H 1.457 -2.184 -0.089", "H 1.005 -3.056 -1.471"], "intermediate 4": ["F 0.682 -2.436 -1.341", "Si 1.031 -1.027 -0.514", "F 2.153 -1.802 0.457", "F -0.211 -1.274 0.621", "N 1.469 0.646 0.510", "Si 0.802 2.170 -0.221", "Si 1.106 0.533 2.288", "Cl 2.713 -0.497 -1.977", "O -0.072 -0.068 -1.500", "O -2.526 -0.037 -1.381", "O -2.864 -1.825 0.394", "H 1.268 2.338 -1.605", "H -0.662 2.177 -0.066", "H 1.367 3.259 0.615", "H 1.953 1.559 2.938", "H -0.317 0.881 2.465", "H 1.436 -0.797 2.820", "H -2.811 0.828 -1.036", "H 0.203 0.015 -2.425", "H -1.440 -0.042 -1.429", "H -3.090 -2.697 0.033", "H -1.907 -1.866 0.604", "H 2.493 0.716 0.431", "H -2.779 -0.755 -0.680"], "saddle 5": ["F 2.327 -1.792 0.033", "Si 1.112 -1.376 -0.998", "F 1.005 -2.764 -1.854", "F -0.012 -1.771 0.178", "N 1.394 0.795 0.570", "Si 0.761 2.232 -0.211", "Si 0.851 0.351 2.180", "Cl 2.669 -0.419 -2.294", "O -0.070 -0.403 -1.748", "O -2.472 0.009 -1.148", "O -2.687 -1.575 0.798", "H 1.177 2.286 -1.627", "H -0.715 2.191 -0.093", "H 1.243 3.469 0.461", "H 1.247 1.379 3.183", "H -0.627 0.286 2.162", "H 1.443 -0.938 2.590", "H -2.557 0.937 -0.862", "H 0.219 0.052 -2.553", "H -1.469 -0.148 -1.411", "H -2.866 -1.137 1.646", "H -1.737 -1.805 0.819", "H 2.414 0.740 0.491", "H -2.649 -0.599 -0.315"], "the products' complex": ["F -0.875 3.274 -2.404", "Si 0.209 2.099 -2.126", "F 1.755 2.488 -2.433", "F 0.006 1.473 -3.665", "N 0.136 -0.112 1.181", "Si 1.897 0.050 1.630", "Si -1.165 0.571 2.260", "Cl 0.513 3.024 -0.008", "O -0.200 0.711 -1.360", "O -0.474 -2.738 0.276", "O -0.634 -1.704 -2.328", "H 2.041 1.274 2.437", "H 2.218 -1.158 2.417", "H 2.649 0.101 0.364", "H -0.633 1.794 2.883", "H -1.443 -0.476 3.264", "H -2.329 0.829 1.393", "H 0.013 0.321 0.216", "H -0.387 -0.127 -1.875", "H -1.515 -1.867 -2.697", "H -1.286 -3.132 0.634", "H -0.074 -1.123 0.991", "H -0.631 -2.156 -1.453", "H 0.210 -3.415 0.402"], "saddle 6": ["F -0.253 1.008 2.015", "Si -0.216 -0.312 0.995", "F -1.290 -1.248 1.779", "F 0.071 -1.272 -0.318", "N -1.456 0.648 -0.117", "Si -2.164 2.169 0.610", "Si -2.761 -0.353 -0.913", "Cl 1.329 1.719 -0.966", "O 3.128 -1.890 0.269", "O 1.311 -0.740 1.589", "O 3.060 -0.625 -1.867", "H -3.165 2.608 -0.392", "H -2.849 1.804 1.861", "H -1.121 3.193 0.760", "H -2.369 -1.767 -0.986", "H -3.955 -0.171 -0.062", "H -2.968 0.231 -2.254", "H -0.801 0.986 -0.856", "H 3.140 -1.380 -0.671", "H 2.882 -2.819 0.111", "H 1.635 -0.232 2.349", "H 2.374 -1.451 0.835", "H 2.510 0.177 -1.639", "H 3.929 -0.283 -2.133"], "intermediate 5": ["F 0.637 1.418 1.289", "Si 1.269 0.719 -0.099", "F 1.752 -0.083 -1.480", "F 1.873 2.179 -0.642", "N -0.446 1.162 -1.026", "Si -1.440 -0.256 -1.578", "Si -1.434 2.410 -0.149", "Cl 3.170 0.206 0.955", "O 1.464 -3.141 -0.218", "O 0.485 -0.838 0.436", "O -0.532 -1.146 2.798", "H -0.582 -1.325 -2.109", "H -2.264 -0.691 -0.435", "H -2.315 0.270 -2.651", "H -2.016 1.787 1.052", "H -0.604 3.592 0.135", "H -2.524 2.778 -1.085", "H -0.119 1.623 -1.888", "H 2.435 -3.141 -0.202", "H 1.232 -3.364 -1.135", "H 0.897 -1.724 0.161", "H 0.112 -0.916 1.376", "H -1.178 -0.447 2.992", "H 0.131 -1.073 3.503"], "saddle 7": ["F -1.142 0.920 -1.417", "Si -1.604 -0.643 -1.084", "F -3.093 -0.600 -1.757", "F -1.600 -2.225 -0.580", "N 0.872 -0.639 0.058", "Si 0.990 -2.121 0.989", "Si 2.152 -0.167 -1.046", "Cl -0.510 -1.287 -2.884", "O -1.982 -0.135 0.520", "O -1.171 1.835 1.786", "O -0.018 3.080 -0.091", "H 2.231 -2.149 1.812", "H 1.044 -3.267 0.056", "H -0.167 -2.218 1.905", "H 2.585 -1.371 -1.788", "H 3.323 0.357 -0.290", "H 1.696 0.898 -1.963", "H -0.547 1.534 2.471", "H -2.217 -0.856 1.124", "H -1.526 0.976 1.257", "H -0.229 2.424 -0.783", "H 0.952 3.109 -0.045", "H 0.599 0.147 0.655", "H -0.638 2.398 1.094"], "intermediate 6": ["F -0.529 0.224 -2.037", "Si 0.246 0.035 -0.576", "F -0.167 1.533 -0.016", "F 0.813 -1.482 -0.981", "N -1.379 -0.728 0.182", "Si -2.917 -0.095 -0.578", "Si -1.377 -2.551 0.299", "Cl 2.081 1.892 2.816", "O 1.049 -0.245 1.085", "O 2.926 2.649 -0.054", "O 1.784 0.751 -1.237", "H -2.796 1.347 -0.837", "H -3.978 -0.359 0.418", "H -3.149 -0.891 -1.797", "H -1.375 -3.095 -1.068", "H -0.224 -2.969 1.113", "H -2.645 -2.894 0.982", "H -1.390 -0.392 1.158", "H 1.685 -0.977 1.157", "H 1.374 0.524 1.682", "H 2.553 3.508 -0.308", "H 2.695 2.531 0.905", "H 2.256 1.560 -0.761", "H 2.462 0.128 -1.549"]}, "run_times": ["search by a learned potential (OrbMol-v2) plus a model of solvation (24 atoms): 676 s on 32 vCPUs (Intel Xeon).", "convergence of saddles, with the descents to their ends, by B3LYP-D4 in C-PCM water, in PySCF, 12 runs (24 atoms): 392 to 2,859 s each on 8 vCPUs (AMD EPYC, Intel Xeon).", "relaxation of the lowest candidates by B3LYP-D4 in C-PCM water, in PySCF, 9 runs (24 atoms): 253 to 819 s each on 8 vCPUs (AMD EPYC, Intel Xeon).", "vibrations by B3LYP-D4 in C-PCM water, in PySCF, 16 runs (13 to 24 atoms): 154 to 1,024 s each on 16 vCPUs (AMD EPYC, Intel Xeon).", "def2-TZVPD single points in PySCF, in four functionals in SMD water, and in ωB97M-V also in C-PCM and a vacuum, 22 runs (2 to 24 atoms): 9 to 1,112 s each on 4 vCPUs (AMD EPYC, Intel Xeon).", "search by a learned potential (OrbMol-v2) plus a model of solvation, 2 runs (11 to 13 atoms): 105 to 124 s each on 16 vCPUs (AMD EPYC).", "relaxation of the lowest candidates by B3LYP-D4 in C-PCM water, in PySCF, 5 runs (2 to 13 atoms): 16 to 324 s each on 4 vCPUs (AMD EPYC).", "vibrations by B3LYP-D4 in C-PCM water, in PySCF, 4 runs (2 to 11 atoms): 7 to 170 s each on 4 vCPUs (AMD EPYC).", "search by a learned potential (OrbMol-v2) plus a model of solvation, 3 runs (2 to 10 atoms): 9 to 133 s each on 4 vCPUs (AMD EPYC)."]}